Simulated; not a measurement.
{"formula": "YMoO3", "space_group": "Pnma", "property": "magnetic ordering temperature, exchange couplings and magnons", "method": {"name": "r²SCAN linear response, with a classical Monte Carlo", "program": "The DFT code and UppASD 6.0.2"}, "notes": ["The spins are turned slightly, with all the electrons free to relax, and the energy is mapped on E = −Σ J e·e over pairs of unit vectors, so a positive J favours parallel spins.", "The magnons are from linear spin-wave theory without anisotropy.", "The response leaves out the U with which the crystal was relaxed.", "The Curie–Weiss temperature is much rougher than an ordering temperature, and can have the wrong sign where couplings compete.", "A coupling's neighbours are the number of such pairs that an atom of its first site has, on average.", "With the same couplings, quantum spins S would have mean-field and Curie–Weiss temperatures (S + 1)/S times as large as these classical ones.", "The remaining notes are on the crystal's structure and ground state.", "The gap in r²SCAN+U may be too narrow, but a U on Mo or W can also open a gap in a crystal that is really a metal.", "r²SCAN+U can choose the wrong magnetic order, or give one to a crystal that really has none."], "caution": "The crystal's structure or ground state is in some doubt; see the notes after the results.", "structure": {"cell": {"a": 5.802, "b": 7.851, "c": 5.432}, "sites": [["Y", "4c", 0.0679, 0.25, 0.4791], ["Mo", "4a", 0, 0, 0], ["O", "4c", 0.4348, 0.25, 0.6371], ["O", "8d", 0.1915, 0.5669, 0.6839]], "relaxed_in": "r²SCAN+U (U = 2.7 eV on Mo)", "starting_structure": "a calculated one from the Alexandria database"}, "values": {"neel_temperature_K": 297, "mean_field_temperature_K": 425, "curie_weiss_temperature_K": -413, "model_keeps_the_order": true, "magnon_bandwidth_meV": 83, "fastest_magnon_speed_km_per_s": 33, "slowest_magnon_speed_km_per_s": 20, "mean_spins_with_what_they_induce_μB": {"Mo": 2.72}, "chief_couplings": [{"pair": "Mo–Mo", "distance_Å": 3.93, "neighbours": 2, "spins": "opposed", "J_meV": -8.0}, {"pair": "Mo–Mo", "distance_Å": 3.97, "neighbours": 4, "spins": "opposed", "J_meV": -22.8}, {"pair": "Mo–Mo", "distance_Å": 5.59, "neighbours": 8, "spins": "parallel", "J_meV": 0.18}]}, "ground_state": {"method": "r²SCAN+U", "program": "dft", "energy_above_hull_meV_per_atom": 0, "magnetic_order": "antiferromagnetic"}, "notes_on_the_results": {"notes": ["In this calculation it is an insulator.", "All of one atom's couplings add up to: Mo +110 meV. In such a sum each counts as positive where it favours this order. The model fades them out between 7 and 14 Å, and each sum is of the faded ones, though the chief couplings are given whole. In the model, parallel spins lie 108 meV per spin above this order, with the structure held.", "In the model this order is stable against every small turn, so no spiral, canting or other order lies lower.", "The response is on a k-mesh of 90 points, with a smearing of 0.05 eV.", "Moments on 4d and 5d elements, here Mo, often shrink when they're turned far, which this model leaves out.", "The remaining notes are on the crystal's structure and ground state.", "Learned potentials relaxed some other structures of this formula and put them higher, and DFT didn't calculate them, so one may still be lower."]}, "run_times": {"this_property": ["r²SCAN single point (20 atoms, 72 k-points, spin-polarised, light settings): 9 s on 16 vCPUs (AMD EPYC).", "r²SCAN single point with exchange couplings (20 atoms, 90 k-points, spin-polarised): 2.0 min on 16 vCPUs (Intel Xeon).", "UppASD, classical Heisenberg Monte Carlo temperature scan with the model's ground state and spin waves (4 spins and 356 couplings per cell, supercells of some thousands of spins): 2.2 min on 2 vCPUs (AMD EPYC).", "Together these used 38 vCPU-minutes."]}}